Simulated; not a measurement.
{"material": "ZrPt₃ on β-Ga₂O₃(100)", "family": "contacts to zinc oxide and gallium oxide", "design": {"semiconductor": "beta-Ga2O3", "face": "(100)", "contact": "ZrPt3"}, "name": "ZrPt₃ on β-Ga₂O₃(100)", "semiconductor": "beta-Ga2O3", "semiconductor_face": "(100)", "contact": "ZrPt3", "contact_structure": "relaxed from COD 1522858", "contact_space_group": "Pm-3m", "spin": "none, so any magnetic order is left out", "terminating_element": null, "segregated_element": null, "method": "Periodic cells of alternating semiconductor and contact, each with two interfaces and its own orientation of the contact, which takes the strain. The learned potential PET-MAD chose each cell's endings and arrangement. The DFT code then relaxed all but the semiconductor's middle in r²SCAN (PAW, 480 eV). A barrier joins r²SCAN's Fermi level to the bulk's HSE06 band edges through the electrostatic potential in that middle. It and the interface energy are means of the cell's two interfaces. The interface energy is against the bulk semiconductor and the strained contact, whose strain energy is the learned potential's, at the chemical potentials given, which are in the middle of any range that is left free, and against the pure element for any added atoms. That with no reservoir has each cell at the potentials that favour it least, of those that the two crystals allow. A relaxation has settled once its forces are under 0.12 eV/Å and the next step promises under 0.03 eV, or once they are under 0.35 eV/Å and two steps have gained under 0.03 eV.", "check_against_measurements": {"summary": "This method failed its comparison with measurements on such contacts. Against published electron barriers of 28 contacts on ZnO and β-Ga₂O₃, it was 0.57 eV off (root mean square), and 0.28 eV too low on average. The difference between two contacts was 0.75 eV off, which is worse than the 0.25 eV of predicting none, as it makes barriers vary with the metal far more than measured ones do. Compounds and interface energies are unchecked. That comparison came before the search was made to favour stoichiometric faces, and a rerun of most of its cases was still worse than predicting none. The calculated gaps of ZnO and β-Ga₂O₃ are only 2.50 and 4.19 eV, against a measured 3.35 (as quoted in Allen's thesis, University of Canterbury, 2008) and 4.88 (as quoted by Mock et al., Physical Review B 96, 245205, 2017), so hole barriers are probably too low. So these values are this method's, and aren't known to be a real contact's.", "properties": {}}, "notes": ["every interface is clean and at 0 K; the search lets the outer 3 to 4 Å of each crystal mix, which for a reactive metal can take up most or all of the contact, as that may be only 11 Å thick", "the search is short and can miss the lowest arrangement, and the barriers have no image lowering or band bending", "the k-mesh is shifted to leave out the zone's centre, so states at a band's very edge aren't sampled; a negative barrier means that the Fermi level lies in the band, and its size is rough", "in choosing the cells, any more or less O than a stoichiometric face has was priced at whichever end of the semiconductor's range of chemical potentials favours it least"], "caution": "Some of these results are doubtful; see the notes after them.", "electron_barrier_eV": 0.14, "hole_barrier_eV": 4.04, "hse06_band_gap_eV": 4.19, "interface_energy_J_per_m2": 0.36, "interface_energy_with_no_reservoir_J_per_m2": 1.95, "values_are": "means over the cells", "cells_without_a_result": 0, "barrier_standard_error_eV": 0.25, "barrier_standard_error_is": "from the difference between a cell's two interfaces", "chemical_potentials_against_the_elements_eV": {"Ga": -2.61, "O": -1.74, "Zr": -2.22, "Pt": -0.74}, "cells": [{"contact_face": "(100)", "contact_strains_percent": [6.8, 2.1], "area_angstrom2": 35.3, "formula": "Ga36O55Pt17Zr8", "electron_barrier_eV": 0.26, "hole_barrier_eV": 3.92, "interface_energy_J_per_m2": -0.06, "rough_electron_barriers_at_the_semiconductors_upper_and_lower_faces_from_the_field_in_its_middle_eV": [0.71, -0.18], "k_mesh": [6, 4, 1], "largest_force_eV_per_angstrom": 0.11, "relaxation_settled": true, "thickest_mixed_layer_angstrom": 1.5, "contact_atoms": 25, "contact_atoms_over_3.6_angstrom_from_the_semiconductors": 9, "structure_from_the_learned_potential": {"lattice_angstrom": [[0.0, 5.808, 0.0], [-6.077, 0.0, 0.0], [-1.681, -0.428, 40.135]], "species": ["Pt", "Pt", "Pt", "Pt", "Ga", "Pt", "Zr", "Zr", "O", "O", "O", "Ga", "O", "O", "O", "Ga", "O", "Ga", "Ga", "Ga", "O", "O", "O", "O", "Ga", "Ga", "Ga", "Ga", "O", "O", "O", "O", "O", "O", "O", "O", "Ga", "Ga", "Ga", "Ga", "O", "O", "O", "O", "Ga", "Ga", "Ga", "Ga", "O", "O", "O", "O", "O", "O", "O", "O", "Ga", "Ga", "Ga", "Ga", "O", "O", "O", "O", "Ga", "Ga", "Ga", "Ga", "O", "O", "O", "O", "O", "O", "O", "O", "Ga", "Ga", "Ga", "Ga", "O", "O", "O", "O", "Ga", "Ga", "O", "Ga", "Ga", "O", "O", "O", "O", "O", "O", "O", "Zr", "Zr", "Ga", "Ga", "Pt", "Pt", "Pt", "Pt", "Pt", "Pt", "Zr", "Zr", "Pt", "Pt", "Pt", "Pt", "Pt", "Pt", "Zr", "Zr"], "cartesian_positions_angstrom": [[-0.452, 1.912, -16.65], [-3.655, 1.771, -16.526], [-3.586, 4.701, -16.409], [-0.796, 4.573, -16.261], [-1.914, 0.817, -14.994], [-5.4, 0.298, -14.732], [-4.869, 3.184, -14.472], [-1.695, 4.219, -13.441], [-2.373, 0.27, -13.145], [-3.29, 3.02, -13.117], [-0.078, 3.145, -12.901], [-4.146, 0.829, -12.857], [-1.586, 4.343, -11.139], [-4.45, 1.453, -11.086], [-1.528, 1.76, -10.956], [-0.024, 2.979, -10.914], [-4.547, 4.165, -10.908], [-3.049, 2.946, -10.789], [-1.534, 0.126, -10.102], [-4.553, 5.731, -9.916], [-0.044, 0.055, -9.034], [-2.998, 0.05, -9.002], [-6.068, 2.902, -8.967], [-3.041, 2.9, -8.898], [-1.498, 2.922, -7.873], [-4.573, 2.924, -7.859], [-0.013, 5.754, -7.037], [-3.024, 5.744, -7.035], [-4.563, 4.561, -7.06], [-1.51, 4.527, -7.003], [-4.566, 1.34, -6.913], [-1.51, 1.34, -6.906], [-3.039, 0.149, -5.078], [0.002, 0.151, -5.072], [-3.038, 2.77, -4.931], [0.0, 2.77, -4.931], [-1.519, 1.561, -4.864], [-4.557, 1.561, -4.864], [-3.038, 4.38, -4.054], [0.0, 4.38, -4.054], [-1.519, 4.423, -3.02], [-4.557, 4.423, -3.02], [-1.519, 1.426, -2.931], [-4.557, 1.426, -2.931], [0.0, 1.469, -1.897], [-3.038, 1.469, -1.897], [-1.519, 4.288, -1.087], [-4.557, 4.288, -1.087], [0.0, 3.079, -1.02], [-3.038, 3.079, -1.02], [0.0, 5.69, -0.913], [-3.038, 5.69, -0.913], [-1.519, 4.504, 0.913], [-4.557, 4.504, 0.913], [-1.519, 1.308, 1.02], [-4.557, 1.308, 1.02], [0.0, 0.099, 1.087], [-3.038, 0.099, 1.087], [-1.519, 2.918, 1.897], [-4.557, 2.918, 1.897], [0.0, 2.961, 2.931], [-3.038, 2.961, 2.931], [0.0, 5.772, 3.02], [-3.038, 5.772, 3.02], [-4.557, 0.006, 4.054], [-1.519, 0.006, 4.054], [0.0, 2.826, 4.864], [-3.038, 2.826, 4.864], [-4.557, 1.616, 4.931], [-1.519, 1.616, 4.931], [-4.557, 4.234, 5.06], [-1.519, 4.233, 5.06], [-3.04, 3.042, 6.89], [-6.075, 3.049, 6.892], [-0.002, 5.653, 6.996], [-3.037, 5.647, 6.999], [-1.52, 4.445, 7.036], [-4.559, 4.448, 7.036], [-3.039, 1.456, 7.848], [-0.0, 1.462, 7.847], [-4.558, 1.473, 8.901], [-1.52, 1.488, 8.9], [-1.518, 4.321, 9.003], [-4.554, 4.342, 9.002], [0.004, 4.266, 10.012], [-3.034, 4.447, 10.013], [-3.02, 0.256, 10.875], [-4.573, 1.41, 10.821], [-1.536, 1.511, 10.82], [-6.059, 2.658, 10.892], [-0.018, 5.827, 11.092], [-3.058, 2.888, 11.105], [-4.55, 1.436, 12.869], [-1.496, 1.477, 12.868], [-4.446, 4.596, 13.076], [-1.412, 4.112, 13.066], [-0.234, 5.708, 13.266], [-3.279, 2.974, 13.28], [-0.58, 2.794, 14.328], [-3.642, 5.857, 14.398], [-2.216, 1.471, 15.869], [-5.302, 1.35, 15.88], [-5.319, 4.282, 15.907], [-2.256, 4.325, 15.905], [-0.757, 5.771, 17.857], [-3.79, 2.841, 17.842], [-0.709, 2.855, 17.844], [-3.729, 5.776, 17.81], [-5.254, 4.33, 19.761], [-2.249, 1.405, 19.802], [-2.268, 4.304, 19.771], [-5.274, 1.396, 19.788], [-0.738, 5.702, 21.696], [-3.78, 2.86, 21.707], [-0.677, 2.96, 21.728], [-3.745, 5.705, 21.751]]}, "structure_relaxed_in_r2scan": {"lattice_angstrom": [[0.0, 5.808, 0.0], [-6.077, 0.0, 0.0], [-1.56, -0.437, 40.0]], "species": ["Pt", "Pt", "Pt", "Pt", "Ga", "Pt", "Zr", "Zr", "O", "O", "O", "Ga", "O", "O", "O", "Ga", "O", "Ga", "Ga", "Ga", "O", "O", "O", "O", "Ga", "Ga", "Ga", "Ga", "O", "O", "O", "O", "O", "O", "O", "O", "Ga", "Ga", "Ga", "Ga", "O", "O", "O", "O", "Ga", "Ga", "Ga", "Ga", "O", "O", "O", "O", "O", "O", "O", "O", "Ga", "Ga", "Ga", "Ga", "O", "O", "O", "O", "Ga", "Ga", "Ga", "Ga", "O", "O", "O", "O", "O", "O", "O", "O", "Ga", "Ga", "Ga", "Ga", "O", "O", "O", "O", "Ga", "Ga", "O", "Ga", "Ga", "O", "O", "O", "O", "O", "O", "O", "Zr", "Zr", "Ga", "Ga", "Pt", "Pt", "Pt", "Pt", "Pt", "Pt", "Zr", "Zr", "Pt", "Pt", "Pt", "Pt", "Pt", "Pt", "Zr", "Zr"], "cartesian_positions_angstrom": [[-0.586, 1.891, -16.525], [-3.714, 1.807, -16.491], [-3.635, 4.696, -16.373], [-0.768, 4.614, -16.369], [-2.075, 0.738, -14.978], [-5.485, 0.243, -14.684], [-4.796, 3.158, -14.414], [-1.622, 4.226, -13.46], [-2.451, 0.22, -13.094], [-3.24, 3.083, -13.026], [-0.059, 3.134, -12.835], [-4.28, 0.632, -12.772], [-1.565, 4.334, -11.076], [-4.467, 1.453, -11.018], [-1.529, 1.749, -10.894], [-0.031, 2.976, -10.899], [-4.56, 4.181, -10.86], [-3.054, 2.948, -10.858], [-1.541, 0.111, -10.08], [-4.56, 5.739, -9.873], [-0.055, 0.055, -8.982], [-3.002, 0.053, -8.955], [-6.076, 2.9, -8.928], [-3.049, 2.904, -8.901], [-1.519, 2.919, -7.882], [-4.568, 2.924, -7.867], [-0.021, 5.742, -7.033], [-3.032, 5.736, -7.027], [-4.569, 4.543, -6.998], [-1.522, 4.512, -6.954], [-4.572, 1.343, -6.877], [-1.523, 1.34, -6.87], [-3.037, 0.156, -5.048], [0.003, 0.157, -5.045], [-3.038, 2.77, -4.931], [0.0, 2.77, -4.931], [-1.519, 1.561, -4.864], [-4.557, 1.561, -4.864], [-3.038, 4.38, -4.054], [0.0, 4.38, -4.054], [-1.519, 4.423, -3.02], [-4.557, 4.423, -3.02], [-1.519, 1.426, -2.931], [-4.557, 1.426, -2.931], [0.0, 1.469, -1.897], [-3.038, 1.469, -1.897], [-1.519, 4.288, -1.087], [-4.557, 4.288, -1.087], [0.0, 3.079, -1.02], [-3.038, 3.079, -1.02], [0.0, 5.69, -0.913], [-3.038, 5.69, -0.913], [-1.519, 4.504, 0.913], [-4.557, 4.504, 0.913], [-1.519, 1.308, 1.02], [-4.557, 1.308, 1.02], [0.0, 0.099, 1.087], [-3.038, 0.099, 1.087], [-1.519, 2.918, 1.897], [-4.557, 2.918, 1.897], [0.0, 2.961, 2.931], [-3.038, 2.961, 2.931], [0.0, 5.772, 3.02], [-3.038, 5.772, 3.02], [-4.557, 0.006, 4.054], [-1.519, 0.006, 4.054], [0.0, 2.826, 4.864], [-3.038, 2.826, 4.864], [-4.557, 1.616, 4.931], [-1.519, 1.616, 4.931], [-4.559, 4.226, 5.035], [-1.522, 4.226, 5.035], [-3.035, 3.039, 6.862], [-6.072, 3.047, 6.862], [0.002, 5.659, 6.953], [-3.035, 5.652, 6.944], [-1.516, 4.447, 7.041], [-4.555, 4.448, 7.041], [-3.037, 1.445, 7.846], [-0.001, 1.458, 7.848], [-4.557, 1.465, 8.874], [-1.519, 1.485, 8.876], [-1.52, 4.332, 8.974], [-4.552, 4.344, 8.976], [0.002, 4.278, 10.003], [-3.035, 4.431, 10.013], [-3.026, 0.258, 10.811], [-4.574, 1.414, 10.823], [-1.537, 1.504, 10.83], [-6.068, 2.651, 10.816], [-0.013, 5.83, 11.062], [-3.05, 2.882, 11.077], [-4.587, 1.484, 12.79], [-1.515, 1.436, 12.82], [-4.378, 4.617, 13.076], [-1.344, 4.082, 13.068], [-0.215, 5.733, 13.269], [-3.275, 2.926, 13.286], [-0.595, 2.849, 14.409], [-3.639, 5.733, 14.512], [-2.198, 1.413, 15.865], [-5.266, 1.368, 15.851], [-5.286, 4.263, 15.964], [-2.216, 4.291, 15.969], [-0.704, 5.76, 17.848], [-3.748, 2.812, 17.846], [-0.69, 2.816, 17.833], [-3.731, 5.759, 17.812], [-5.237, 4.298, 19.73], [-2.21, 1.383, 19.744], [-2.224, 4.287, 19.726], [-5.252, 1.375, 19.748], [-0.69, 5.715, 21.632], [-3.734, 2.828, 21.634], [-0.675, 2.914, 21.685], [-3.682, 5.71, 21.649]]}}, {"contact_face": "(110)", "contact_strains_percent": [2.1, 0.7], "area_angstrom2": 70.6, "formula": "Ga58O88Pt34Zr17", "electron_barrier_eV": 0.02, "hole_barrier_eV": 4.16, "interface_energy_J_per_m2": 0.77, "rough_electron_barriers_at_the_semiconductors_upper_and_lower_faces_from_the_field_in_its_middle_eV": [-0.22, 0.26], "depth_of_the_deepest_atom_whose_bonding_differs_from_the_bulks_angstrom": 3.9, "k_mesh": [6, 2, 1], "largest_force_eV_per_angstrom": 0.085, "relaxation_settled": true, "thickest_mixed_layer_angstrom": 2.0, "contact_atoms": 51, "contact_atoms_over_3.6_angstrom_from_the_semiconductors": 27, "structure_from_the_learned_potential": {"lattice_angstrom": [[0.0, 5.808, 0.0], [-12.153, 0.0, 0.0], [-5.244, -0.757, 35.058]], "species": ["Zr", "Pt", "Pt", "Zr", "Zr", "Pt", "Pt", "Pt", "Pt", "Pt", "Pt", "Pt", "Ga", "Ga", "Zr", "Zr", "Ga", "O", "Zr", "O", "Zr", "O", "O", "O", "O", "O", "O", "Ga", "Ga", "Ga", "Ga", "Ga", "O", "O", "O", "O", "O", "O", "O", "O", "Ga", "Ga", "Ga", "Ga", "Ga", "Ga", "Ga", "O", "O", "Ga", "O", "O", "O", "O", "O", "O", "O", "O", "O", "O", "O", "O", "O", "O", "Ga", "Ga", "Ga", "Ga", "Ga", "Ga", "Ga", "Ga", "O", "O", "O", "O", "O", "O", "O", "O", "Ga", "Ga", "Ga", "Ga", "Ga", "Ga", "Ga", "Ga", "O", "O", "O", "O", "O", "O", "O", "O", "O", "O", "O", "O", "O", "O", "O", "O", "Ga", "Ga", "Ga", "Ga", "Ga", "Ga", "Ga", "Ga", "O", "O", "O", "O", "O", "O", "O", "O", "Ga", "Ga", "Ga", "Ga", "Ga", "Ga", "Ga", "Ga", "O", "O", "O", "O", "O", "O", "O", "O", "O", "O", "O", "O", "O", "O", "O", "Ga", "Ga", "Ga", "Ga", "O", "Ga", "Ga", "Ga", "Ga", "O", "O", "O", "O", "O", "O", "O", "O", "Zr", "Ga", "Ga", "Zr", "Zr", "Zr", "Pt", "Pt", "Pt", "Pt", "Pt", "Pt", "Pt", "Zr", "Zr", "Pt", "Pt", "Pt", "Zr", "Pt", "Pt", "Pt", "Pt", "Pt", "Pt", "Pt", "Pt", "Pt", "Zr", "Zr", "Zr", "Pt", "Pt", "Pt", "Pt", "Pt", "Pt"], "cartesian_positions_angstrom": [[-2.958, 3.814, -15.861], [-6.962, 0.998, -15.881], [-11.071, 0.95, -15.792], [-6.942, 3.874, -15.69], [-11.048, 3.856, -15.675], [-2.924, 1.018, -15.718], [-8.952, 5.435, -14.434], [-9.053, 2.379, -14.367], [-4.86, 5.396, -14.337], [-1.05, 5.334, -14.293], [-5.051, 2.408, -14.218], [-0.793, 2.356, -14.158], [-6.932, 0.714, -13.31], [-3.093, 4.026, -13.112], [-11.033, 0.569, -13.068], [-2.952, 1.266, -12.788], [-9.027, 3.913, -12.523], [-10.713, 4.664, -11.477], [-0.054, 3.128, -11.294], [-7.166, 1.139, -11.389], [-6.042, 2.866, -11.251], [-10.9, 1.514, -11.242], [-7.64, 4.166, -11.218], [-4.331, 1.507, -11.042], [-1.625, 1.594, -11.034], [-4.636, 4.304, -10.793], [-1.51, 4.42, -10.76], [-3.044, 3.202, -10.712], [-7.574, 5.675, -10.104], [-10.601, 0.145, -10.007], [-4.585, 0.088, -9.878], [-1.505, 0.198, -9.825], [-9.072, 0.009, -9.1], [-12.13, 2.925, -9.075], [-6.099, 2.796, -9.065], [-9.14, 2.833, -9.013], [-6.147, 0.021, -8.982], [-12.076, 0.122, -8.967], [-3.054, 0.092, -8.904], [-3.035, 2.901, -8.873], [-7.664, 2.86, -7.982], [-10.591, 2.914, -7.956], [-4.625, 2.906, -7.878], [-1.446, 2.949, -7.88], [-9.1, 5.717, -7.046], [-6.124, 5.717, -7.018], [-12.109, 5.764, -7.003], [-7.604, 4.477, -7.066], [-10.628, 4.527, -7.054], [-3.05, 5.731, -6.995], [-4.589, 4.523, -7.034], [-1.485, 4.564, -7.039], [-1.488, 1.362, -6.915], [-10.63, 1.341, -6.912], [-7.6, 1.311, -6.912], [-4.586, 1.331, -6.903], [-3.036, 0.15, -5.072], [-0.001, 0.154, -5.055], [-9.114, 0.141, -5.077], [-6.078, 0.145, -5.066], [-3.038, 2.77, -4.931], [0.0, 2.77, -4.931], [-9.115, 2.77, -4.931], [-6.076, 2.77, -4.931], [-1.519, 1.561, -4.864], [-10.634, 1.561, -4.864], [-7.596, 1.561, -4.864], [-4.557, 1.561, -4.864], [-3.038, 4.38, -4.054], [0.0, 4.38, -4.054], [-9.115, 4.38, -4.054], [-6.076, 4.38, -4.054], [-1.519, 4.423, -3.02], [-10.634, 4.423, -3.02], [-7.596, 4.423, -3.02], [-4.557, 4.423, -3.02], [-1.519, 1.426, -2.931], [-10.634, 1.426, -2.931], [-7.596, 1.426, -2.931], [-4.557, 1.426, -2.931], [0.0, 1.469, -1.897], [-9.115, 1.469, -1.897], [-6.076, 1.469, -1.897], [-3.038, 1.469, -1.897], [-1.519, 4.288, -1.087], [-10.634, 4.288, -1.087], [-7.596, 4.288, -1.087], [-4.557, 4.288, -1.087], [0.0, 3.079, -1.02], [-9.115, 3.079, -1.02], [-6.076, 3.079, -1.02], [-3.038, 3.079, -1.02], [0.0, 5.69, -0.913], [-9.115, 5.69, -0.913], [-6.076, 5.69, -0.913], [-3.038, 5.69, -0.913], [-1.519, 4.504, 0.913], [-10.634, 4.504, 0.913], [-7.596, 4.504, 0.913], [-4.557, 4.504, 0.913], [-1.519, 1.308, 1.02], [-10.634, 1.308, 1.02], [-7.596, 1.308, 1.02], [-4.557, 1.308, 1.02], [0.0, 0.099, 1.087], [-9.115, 0.099, 1.087], [-6.076, 0.099, 1.087], [-3.038, 0.099, 1.087], [-1.519, 2.918, 1.897], [-10.634, 2.918, 1.897], [-7.596, 2.918, 1.897], [-4.557, 2.918, 1.897], [0.0, 2.961, 2.931], [-9.115, 2.961, 2.931], [-6.076, 2.961, 2.931], [-3.038, 2.961, 2.931], [0.0, 5.772, 3.02], [-9.115, 5.772, 3.02], [-6.076, 5.772, 3.02], [-3.038, 5.772, 3.02], [-10.634, 0.006, 4.054], [-7.596, 0.006, 4.054], [-4.557, 0.006, 4.054], [-1.519, 0.006, 4.054], [0.0, 2.826, 4.864], [-9.115, 2.826, 4.864], [-6.076, 2.826, 4.864], [-3.038, 2.826, 4.864], [-10.634, 1.616, 4.931], [-7.596, 1.616, 4.931], [-4.557, 1.616, 4.931], [-1.519, 1.616, 4.931], [-10.57, 4.236, 5.09], [-7.569, 4.222, 5.129], [-4.579, 4.237, 5.078], [-1.543, 4.236, 5.094], [-3.17, 2.995, 6.8], [-12.105, 3.024, 6.835], [0.003, 5.627, 6.859], [-5.996, 5.57, 6.884], [-9.094, 3.095, 6.991], [-6.016, 3.066, 7.157], [-9.13, 5.66, 7.126], [-7.607, 4.458, 7.109], [-1.516, 4.405, 7.088], [-4.435, 4.458, 7.064], [-10.667, 4.449, 7.107], [-2.958, 5.709, 7.195], [-5.9, 1.313, 7.698], [-12.112, 1.426, 7.738], [-9.038, 1.499, 7.893], [-2.774, 1.615, 8.042], [-1.744, 3.245, 8.692], [-7.414, 1.447, 8.884], [-10.634, 1.594, 8.895], [-4.494, 1.563, 9.02], [-1.176, 0.792, 9.052], [-7.43, 4.524, 9.069], [-11.13, 4.506, 9.147], [-4.501, 4.544, 9.243], [-5.948, 3.24, 9.781], [-10.54, 3.099, 10.265], [-1.93, 3.19, 10.475], [-12.078, 5.841, 10.535], [-7.965, 0.068, 10.646], [-4.167, 0.14, 10.745], [-8.225, 3.039, 11.269], [-6.098, 1.577, 12.138], [-10.324, 1.514, 12.168], [-6.12, 4.621, 12.204], [-2.054, 4.778, 12.204], [-2.125, 1.618, 12.24], [-10.21, 4.647, 12.284], [-4.078, 3.111, 13.524], [-0.086, 3.116, 13.549], [-8.188, 0.224, 13.646], [-4.14, 0.204, 13.624], [-0.065, 0.216, 13.636], [-8.205, 3.101, 13.81], [-6.14, 4.543, 15.05], [-10.219, 4.556, 15.091], [-2.113, 4.545, 15.018], [-6.124, 1.67, 15.043], [-10.223, 1.664, 15.064], [-2.113, 1.675, 15.037], [-8.168, 3.109, 16.51], [-0.093, 3.108, 16.458], [-4.124, 3.103, 16.46], [-8.158, 0.216, 16.467], [-0.114, 0.205, 16.447], [-4.114, 0.193, 16.454], [-6.134, 1.661, 17.903], [-10.212, 1.677, 17.892], [-2.117, 1.675, 17.879], [-6.16, 4.554, 17.891], [-10.196, 4.564, 17.892], [-2.106, 4.536, 17.855]]}, "structure_relaxed_in_r2scan": {"lattice_angstrom": [[0.0, 5.808, 0.0], [-12.153, 0.0, 0.0], [-5.246, -0.733, 34.983]], "species": ["Zr", "Pt", "Pt", "Zr", "Zr", "Pt", "Pt", "Pt", "Pt", "Pt", "Pt", "Pt", "Ga", "Ga", "Zr", "Zr", "Ga", "O", "Zr", "O", "Zr", "O", "O", "O", "O", "O", "O", "Ga", "Ga", "Ga", "Ga", "Ga", "O", "O", "O", "O", "O", "O", "O", "O", "Ga", "Ga", "Ga", "Ga", "Ga", "Ga", "Ga", "O", "O", "Ga", "O", "O", "O", "O", "O", "O", "O", "O", "O", "O", "O", "O", "O", "O", "Ga", "Ga", "Ga", "Ga", "Ga", "Ga", "Ga", "Ga", "O", "O", "O", "O", "O", "O", "O", "O", "Ga", "Ga", "Ga", "Ga", "Ga", "Ga", "Ga", "Ga", "O", "O", "O", "O", "O", "O", "O", "O", "O", "O", "O", "O", "O", "O", "O", "O", "Ga", "Ga", "Ga", "Ga", "Ga", "Ga", "Ga", "Ga", "O", "O", "O", "O", "O", "O", "O", "O", "Ga", "Ga", "Ga", "Ga", "Ga", "Ga", "Ga", "Ga", "O", "O", "O", "O", "O", "O", "O", "O", "O", "O", "O", "O", "O", "O", "O", "Ga", "Ga", "Ga", "Ga", "O", "Ga", "Ga", "Ga", "Ga", "O", "O", "O", "O", "O", "O", "O", "O", "Zr", "Ga", "Ga", "Zr", "Zr", "Zr", "Pt", "Pt", "Pt", "Pt", "Pt", "Pt", "Pt", "Zr", "Zr", "Pt", "Pt", "Pt", "Zr", "Pt", "Pt", "Pt", "Pt", "Pt", "Pt", "Pt", "Pt", "Pt", "Zr", "Zr", "Zr", "Pt", "Pt", "Pt", "Pt", "Pt", "Pt"], "cartesian_positions_angstrom": [[-2.941, 3.785, -15.813], [-6.952, 0.992, -15.84], [-11.061, 0.939, -15.776], [-6.932, 3.872, -15.682], [-11.035, 3.837, -15.622], [-2.909, 0.942, -15.728], [-8.952, 5.422, -14.395], [-9.031, 2.373, -14.329], [-4.865, 5.357, -14.331], [-0.998, 5.26, -14.241], [-5.047, 2.38, -14.18], [-0.835, 2.319, -14.143], [-6.933, 0.66, -13.276], [-3.111, 4.074, -13.036], [-11.021, 0.547, -13.032], [-2.944, 1.28, -12.794], [-9.03, 3.903, -12.484], [-10.711, 4.699, -11.439], [-0.085, 3.164, -11.467], [-7.15, 1.131, -11.365], [-6.033, 2.85, -11.284], [-10.966, 1.538, -11.225], [-7.624, 4.162, -11.188], [-4.334, 1.51, -11.023], [-1.644, 1.627, -11.008], [-4.653, 4.279, -10.74], [-1.485, 4.414, -10.699], [-3.023, 3.201, -10.692], [-7.575, 5.668, -10.083], [-10.621, 0.181, -9.991], [-4.581, 0.085, -9.877], [-1.498, 0.218, -9.828], [-9.082, 0.023, -9.077], [-12.134, 2.93, -9.017], [-6.099, 2.795, -9.02], [-9.137, 2.839, -8.966], [-6.142, 0.021, -8.957], [-12.084, 0.133, -8.927], [-3.05, 0.109, -8.887], [-3.037, 2.923, -8.838], [-7.652, 2.87, -7.966], [-10.614, 2.926, -7.952], [-4.626, 2.916, -7.878], [-1.439, 2.958, -7.882], [-9.106, 5.724, -7.05], [-6.118, 5.722, -7.018], [-12.114, 5.76, -6.998], [-7.605, 4.488, -7.026], [-10.624, 4.531, -7.0], [-3.044, 5.732, -6.993], [-4.587, 4.525, -6.991], [-1.493, 4.56, -6.978], [-1.499, 1.367, -6.873], [-10.625, 1.342, -6.874], [-7.6, 1.313, -6.877], [-4.585, 1.338, -6.87], [-3.041, 0.158, -5.037], [-0.001, 0.164, -5.02], [-9.111, 0.152, -5.039], [-6.078, 0.154, -5.031], [-3.038, 2.77, -4.931], [0.0, 2.77, -4.931], [-9.115, 2.77, -4.931], [-6.076, 2.77, -4.931], [-1.519, 1.561, -4.864], [-10.634, 1.561, -4.864], [-7.596, 1.561, -4.864], [-4.557, 1.561, -4.864], [-3.038, 4.38, -4.054], [0.0, 4.38, -4.054], [-9.115, 4.38, -4.054], [-6.076, 4.38, -4.054], [-1.519, 4.423, -3.02], [-10.634, 4.423, -3.02], [-7.596, 4.423, -3.02], [-4.557, 4.423, -3.02], [-1.519, 1.426, -2.931], [-10.634, 1.426, -2.931], [-7.596, 1.426, -2.931], [-4.557, 1.426, -2.931], [0.0, 1.469, -1.897], [-9.115, 1.469, -1.897], [-6.076, 1.469, -1.897], [-3.038, 1.469, -1.897], [-1.519, 4.288, -1.087], [-10.634, 4.288, -1.087], [-7.596, 4.288, -1.087], [-4.557, 4.288, -1.087], [0.0, 3.079, -1.02], [-9.115, 3.079, -1.02], [-6.076, 3.079, -1.02], [-3.038, 3.079, -1.02], [0.0, 5.69, -0.913], [-9.115, 5.69, -0.913], [-6.076, 5.69, -0.913], [-3.038, 5.69, -0.913], [-1.519, 4.504, 0.913], [-10.634, 4.504, 0.913], [-7.596, 4.504, 0.913], [-4.557, 4.504, 0.913], [-1.519, 1.308, 1.02], [-10.634, 1.308, 1.02], [-7.596, 1.308, 1.02], [-4.557, 1.308, 1.02], [0.0, 0.099, 1.087], [-9.115, 0.099, 1.087], [-6.076, 0.099, 1.087], [-3.038, 0.099, 1.087], [-1.519, 2.918, 1.897], [-10.634, 2.918, 1.897], [-7.596, 2.918, 1.897], [-4.557, 2.918, 1.897], [0.0, 2.961, 2.931], [-9.115, 2.961, 2.931], [-6.076, 2.961, 2.931], [-3.038, 2.961, 2.931], [0.0, 5.772, 3.02], [-9.115, 5.772, 3.02], [-6.076, 5.772, 3.02], [-3.038, 5.772, 3.02], [-10.634, 0.006, 4.054], [-7.596, 0.006, 4.054], [-4.557, 0.006, 4.054], [-1.519, 0.006, 4.054], [0.0, 2.826, 4.864], [-9.115, 2.826, 4.864], [-6.076, 2.826, 4.864], [-3.038, 2.826, 4.864], [-10.634, 1.616, 4.931], [-7.596, 1.616, 4.931], [-4.557, 1.616, 4.931], [-1.519, 1.616, 4.931], [-10.572, 4.224, 5.05], [-7.584, 4.221, 5.086], [-4.572, 4.234, 5.041], [-1.543, 4.229, 5.061], [-3.174, 2.999, 6.774], [-12.106, 3.012, 6.806], [0.018, 5.617, 6.799], [-6.008, 5.562, 6.872], [-9.091, 3.076, 6.951], [-6.042, 3.027, 7.018], [-9.121, 5.643, 7.109], [-7.6, 4.436, 7.112], [-1.518, 4.431, 7.095], [-4.438, 4.461, 7.077], [-10.67, 4.434, 7.132], [-2.968, 5.721, 7.127], [-5.917, 1.313, 7.691], [-12.08, 1.407, 7.698], [-9.043, 1.489, 7.887], [-2.765, 1.624, 8.021], [-1.755, 3.287, 8.663], [-7.423, 1.425, 8.864], [-10.629, 1.6, 8.868], [-4.492, 1.566, 8.964], [-1.194, 0.804, 8.941], [-7.437, 4.455, 9.063], [-11.147, 4.488, 9.088], [-4.504, 4.542, 9.147], [-5.915, 3.231, 9.814], [-10.6, 3.133, 10.297], [-1.989, 3.233, 10.447], [-12.112, 5.87, 10.525], [-7.946, 0.05, 10.622], [-4.148, 0.129, 10.684], [-8.248, 3.04, 11.228], [-6.109, 1.583, 12.114], [-10.322, 1.557, 12.158], [-6.104, 4.618, 12.155], [-2.047, 4.807, 12.151], [-2.099, 1.651, 12.183], [-10.215, 4.686, 12.226], [-4.079, 3.102, 13.486], [-0.061, 3.128, 13.551], [-8.178, 0.221, 13.609], [-4.136, 0.217, 13.614], [-0.05, 0.226, 13.596], [-8.189, 3.112, 13.773], [-6.13, 4.554, 15.008], [-10.204, 4.564, 15.052], [-2.099, 4.56, 14.981], [-6.124, 1.672, 15.008], [-10.213, 1.664, 15.038], [-2.1, 1.682, 14.998], [-8.159, 3.111, 16.483], [-0.086, 3.114, 16.419], [-4.116, 3.118, 16.42], [-8.142, 0.213, 16.432], [-0.107, 0.208, 16.41], [-4.103, 0.212, 16.413], [-6.118, 1.66, 17.86], [-10.206, 1.679, 17.853], [-2.111, 1.672, 17.827], [-6.135, 4.559, 17.846], [-10.196, 4.579, 17.832], [-2.103, 4.547, 17.815]]}}], "notes_on_the_results": {"notes": ["in cells 1 and 2 one or more of the contact's atoms have at least four O neighbours, as in their oxide, which the mixed layer's thickness can miss; the barrier is that of this reacted interface", "at electron barriers under 0.31 eV the Fermi level is inside r²SCAN's own conduction band, whose electrons may hold the barrier up", "in all of its cells the two crystals have mixed, so the interface isn't abrupt: the barrier there is that of the mixed layer found, and not of the contact's own crystal and face, and the interface energy includes the heat of that reaction, as far as this thin cell and short search let it go", "the search could add or remove atoms at the chemical potentials given, as if from a reservoir, and the interface energy includes what that gained; had the two crystals been their only source, with pure elements left over, the same cells would give 1.95 J/m², or less if those elements reacted in turn", "the valence edge is the highest level on the k-mesh, without spin–orbit coupling, so the gap and the hole barrier may be a little over this method's converged values"]}, "run_times": ["structure search with the learned potential PET-MAD, 2 runs (116 to 197 atoms): 665 to 1,556 s each on 16 vCPUs (AMD EPYC).", "r²SCAN relaxation, 2 runs (116 to 197 atoms): 131 to 380 s each on 16 vCPUs (AMD EPYC).", "r²SCAN single point (116 atoms): 709 s on 16 vCPUs (Intel Xeon).", "r²SCAN single point (197 atoms): 275 s on 16 vCPUs (Intel Xeon)."]}